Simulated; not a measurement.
{"material": "amorphous SiO₂/largely crystalline HfO₂ with an oxide layer of 50% Pa and 50% Ti, at 3.6×10¹⁴ cations/cm²", "family": "thinner and thicker dipole layers between amorphous silica and largely crystalline hafnia", "design": {"dopant": "Pa", "codopant": "Ti", "share": 50, "cations": 4}, "added_cations_1e14_per_cm2": {"Pa": 1.81, "Ti": 1.81}, "method": "Learned potentials made this structure. NEP89 quenched the two films, and PET-MAD relaxed them, and then, with every mass set to 25 u, melted the middle of the stack at 5000 K, held it at 3200 K for 4.5 ps, cooled it to 1400 K in 9 ps and then to 100 K, and relaxed it. r²SCAN at 500 eV (PAW, Γ point, dipole correction) then relaxed it for up to 12 steps, towards 0.12 eV/Å. Atoms tagged 0 stayed where the potentials put them, and those tagged 2 moved as one body. The undoped stacks' and crystalline oxides' values were calculated beforehand in the DFT code, with the same PAW files. A threshold shift is the vacuum step of a blank, which is the same stack with a layer of HfO₂, less this stack's. The blank's layer has as many cations as this one. What HSE06 adds to the blank is taken from a blank with eight. No cell was tested for whether bonds still join the silica to the hafnia.", "check_against_measurements": "At this dose the method failed its check. With La, Al and Y, mean shifts from the blank were 0.165 V off, where predicting no shift gives 0.166, though the three came out in the measured order. From the stack with no layer, which wasn't the check's zero, they were 0.05 V off. The measured values were interpolated or scaled from other doses, and the other elements and quantities are unchecked at this one. No measured shift was compared for Pa. Measured with Ti alone, in other stacks: about +0.25 V for 1 nm of its oxide (Maeng et al., Applied Physics Letters 96, 082905, 2010).", "limits": "There is no silicon channel, gate metal or fixed charge, and the layer was put at the interface by hand. The potentials have no explicit long-range electrostatics. PET-MAD's energies favour large dipoles more than r²SCAN's do, so it probably exaggerates differences between layers. The slab's free faces can set its gap. The melt's height is fixed by an assumed volume for each oxide, which the added thickness mostly repeats.", "note": "This is one small glass. Its step scatters from glass to glass by 0.6 to 1.2 V, depending on the layer, so only the mean of many is a prediction. A state's shares are as the DFT code divides it among the atoms, and another division would give other shares.", "zero_of_the_shifts": "The blank only adds HfO₂ to HfO₂, which should shift nothing, yet its vacuum step lies 0.21 ± 0.05 V from that of the stack with no layer, for an unknown cause. So the zero of these shifts is unsure by about that much, and those from the blank were mostly more negative than the measured ones. This layer's mean shift is negative from the blank and positive from the stack with no layer, so the calculation doesn't show which way it moves a threshold.", "threshold_shift_of_all_cells_V": {"mean": -0.113, "standard_error": 0.058, "cells": 128, "mean_from_the_stack_with_no_layer": 0.1}, "r2SCAN": {"vacuum_step_hafnia_less_silica_eV": -0.797, "slab_gap_eV": 3.076, "highest_filled_state_shares": {"O": 0.93, "Si": 0.0, "Hf": 0.04, "Ti": 0.0, "Pa": 0.02}, "lowest_empty_state_shares": {"O": 0.09, "Si": 0.0, "Hf": 0.01, "Ti": 0.01, "Pa": 0.89}, "threshold_shift_V": -0.011, "largest_force_left_eV_per_angstrom": 0.235, "dopants": {"Pa": {"effective_coordination_number": 5.78, "oxygen_bond_angstrom": 2.194, "share_of_its_oxygens_on_Si": 0.17, "share_of_its_oxygens_on_Hf": 0.83}, "Ti": {"effective_coordination_number": 3.37, "oxygen_bond_angstrom": 1.813, "share_of_its_oxygens_on_Si": 0.29, "share_of_its_oxygens_on_Hf": 0.57}}, "Si_O_Si_bridges": 44, "oxygens_on_one_Si": 8, "O_O_bonds": 0}, "HSE06_on_that_structure": {"vacuum_step_hafnia_less_silica_eV": -0.849, "slab_gap_eV": 4.615}, "structure_from_the_learned_potentials": {"cell_angstrom": [10.5, 10.5, 28.0], "elements": "O Si Si O O Si Si O O Si O O Si O O O O O Si O O O O O O O O O Si O O Si O O O Si Si O O O Si O O O Si O O Si O O Si Si Si O Si O O O O Si O O Si Si Si O Si Si O O O O Hf Hf O Hf Hf O O O Hf Hf O O O O O O O O O O Hf O O O Hf Hf Hf O O O O O O Hf O Hf O O O O O O O O O Hf Hf Hf O O O Hf O O O Hf O O Hf Hf Hf O O Hf O O Hf O O Hf O Hf Ti O O O O Pa O Pa Ti O O O O", "tags": "1000101111101001001100001010101011101111000010000101110001101010001001101211121122121222121222211212211122211212112222212111111212112122221111221111111111111", "positions_angstrom": [[10.284, 0.031, 10.085], [2.773, 7.508, 6.11], [5.548, 6.995, 6.914], [3.584, 1.217, 7.855], [4.534, 8.198, 11.798], [3.217, 6.475, 8.621], [10.384, 4.91, 10.584], [2.669, 2.97, 12.443], [4.204, 10.178, 10.056], [4.595, 9.794, 11.614], [6.554, 4.282, 10.377], [2.497, 7.604, 7.71], [2.6, 3.268, 10.855], [8.548, 8.969, 5.952], [0.393, 4.509, 6.689], [10.232, 8.841, 12.129], [6.854, 7.806, 7.426], [10.115, 5.268, 9.052], [3.902, 1.134, 9.421], [6.108, 10.266, 11.974], [9.142, 8.653, 8.523], [6.147, 5.694, 6.153], [2.276, 0.732, 5.723], [8.913, 0.657, 7.49], [1.223, 4.041, 10.613], [10.33, 0.14, 5.345], [6.792, 1.304, 14.835], [8.212, 4.478, 7.396], [10.218, 10.414, 11.727], [4.796, 1.503, 5.573], [8.203, 2.533, 9.262], [2.027, 4.667, 6.643], [3.05, 6.711, 10.189], [7.308, 2.194, 11.72], [5.223, 2.038, 9.78], [0.05, 9.358, 8.943], [5.287, 3.66, 9.571], [2.612, 1.819, 10.128], [7.777, 7.382, 17.26], [2.009, 7.788, 12.264], [6.69, 4.342, 6.853], [7.545, 0.778, 5.229], [4.416, 7.71, 5.958], [2.776, 3.269, 6.233], [7.334, 0.58, 11.392], [5.593, 3.934, 7.996], [2.401, 5.958, 5.675], [9.656, 5.201, 7.504], [9.346, 6.672, 6.894], [3.622, 0.138, 12.575], [8.824, 0.057, 5.957], [6.466, 7.59, 16.26], [0.653, 7.743, 11.378], [0.835, 8.238, 9.836], [1.202, 10.078, 6.05], [2.55, 5.073, 8.131], [4.798, 6.534, 8.275], [0.024, 6.263, 11.438], [3.879, 4.112, 10.234], [6.364, 1.635, 5.986], [9.125, 4.079, 11.191], [6.475, 1.238, 7.568], [7.826, 3.319, 10.643], [3.366, 1.736, 6.34], [7.773, 1.135, 8.552], [0.888, 9.844, 7.641], [3.386, 7.052, 11.747], [8.456, 7.984, 7.218], [6.737, 3.186, 5.741], [6.476, 6.276, 15.313], [7.491, 0.175, 9.831], [1.851, 8.677, 5.457], [3.122, 1.307, 16.62], [4.612, 2.218, 22.345], [2.74, 9.972, 19.14], [6.468, 0.414, 16.602], [4.449, 8.979, 18.613], [2.861, 1.07, 22.769], [3.022, 2.25, 18.441], [4.787, 4.87, 17.004], [2.859, 10.136, 21.242], [6.365, 10.134, 21.24], [9.947, 2.188, 18.785], [4.612, 3.471, 20.763], [2.681, 5.183, 15.394], [6.364, 8.761, 22.71], [9.862, 8.76, 22.721], [8.123, 8.723, 20.759], [3.638, 5.742, 12.596], [2.86, 6.322, 22.77], [1.169, 1.789, 16.983], [4.612, 0.746, 20.954], [9.86, 4.88, 21.246], [8.112, 5.999, 20.95], [6.363, 1.069, 22.768], [6.419, 9.072, 15.659], [8.308, 8.773, 18.652], [4.612, 7.469, 22.342], [4.532, 3.606, 18.553], [1.104, 8.723, 20.759], [8.114, 3.473, 20.761], [0.652, 4.449, 16.938], [2.073, 10.428, 14.859], [9.908, 7.464, 18.707], [1.111, 0.75, 20.953], [2.859, 4.882, 21.248], [4.611, 5.996, 20.955], [1.162, 3.319, 18.511], [6.405, 4.224, 19.15], [6.364, 3.511, 22.716], [6.383, 9.698, 19.02], [8.114, 0.75, 20.95], [5.101, 2.268, 16.924], [8.146, 4.628, 17.021], [1.111, 3.472, 20.766], [2.858, 8.762, 22.71], [6.362, 6.321, 22.769], [8.114, 2.216, 22.344], [6.362, 4.883, 21.245], [3.351, 6.414, 16.861], [4.613, 8.721, 20.759], [0.749, 9.604, 16.969], [10.219, 7.253, 15.177], [3.42, 4.249, 13.916], [1.338, 7.123, 17.078], [8.293, 10.022, 17.118], [9.858, 4.715, 19.112], [8.114, 7.469, 22.341], [3.102, 2.267, 14.808], [9.858, 3.509, 22.72], [9.887, 0.814, 17.281], [1.202, 8.536, 18.669], [1.108, 7.47, 22.343], [2.836, 4.701, 19.018], [9.859, 6.317, 22.771], [9.862, 10.131, 21.244], [9.862, 1.066, 22.771], [1.11, 5.997, 20.955], [1.325, 8.484, 15.391], [5.327, 3.894, 14.062], [5.167, 7.504, 17.307], [8.269, 3.425, 18.687], [2.862, 3.511, 22.721], [1.111, 2.216, 22.348], [2.371, 1.051, 13.495], [8.22, 3.535, 14.411], [8.709, 0.348, 12.287], [9.935, 9.998, 19.121], [0.769, 0.83, 12.499], [6.516, 4.118, 15.681], [7.748, 1.943, 17.421], [9.881, 6.058, 16.907], [8.359, 1.782, 14.102], [9.522, 1.176, 15.243], [4.445, 10.305, 17.043], [3.135, 7.838, 15.484], [3.048, 7.516, 18.674]]}, "structure_after_r2SCAN": {"cell_angstrom": [10.5, 10.5, 28.0], "elements": "O Si Si O O Si Si O O Si O O Si O O O O O Si O O O O O O O O O Si O O Si O O O Si Si O O O Si O O O Si O O Si O O Si Si Si O Si O O O O Si O O Si Si Si O Si Si O O O O Hf Hf O Hf Hf O O O Hf Hf O O O O O O O O O O Hf O O O Hf Hf Hf O O O O O O Hf O Hf O O O O O O O O O Hf Hf Hf O O O Hf O O O Hf O O Hf Hf Hf O O Hf O O Hf O O Hf O Hf Ti O O O O Pa O Pa Ti O O O O", "tags": "1000101111101001001100001010101011101111000010000101110001101010001001101211121122121222121222211212211122211212112222212111111212112122221111221111111111111", "positions_angstrom": [[10.326, 0.054, 10.056], [2.773, 7.508, 6.11], [5.548, 6.995, 6.914], [3.584, 1.217, 7.855], [4.576, 8.175, 11.719], [3.217, 6.475, 8.621], [10.378, 4.929, 10.59], [2.741, 2.968, 12.424], [4.26, 10.116, 9.902], [4.607, 9.765, 11.475], [6.538, 4.27, 10.367], [2.497, 7.604, 7.71], [2.584, 3.25, 10.841], [8.548, 8.969, 5.952], [0.393, 4.509, 6.689], [10.469, 8.924, 12.158], [6.854, 7.806, 7.426], [10.115, 5.268, 9.052], [3.901, 1.117, 9.41], [6.071, 10.282, 11.946], [9.142, 8.653, 8.523], [6.147, 5.694, 6.153], [2.276, 0.732, 5.723], [8.913, 0.657, 7.49], [1.209, 4.038, 10.642], [10.33, 0.14, 5.345], [7.77, 1.351, 14.705], [8.212, 4.478, 7.396], [10.23, 10.449, 11.686], [4.796, 1.503, 5.573], [8.21, 2.546, 9.219], [2.027, 4.667, 6.643], [3.053, 6.663, 10.195], [7.334, 2.168, 11.639], [5.211, 2.024, 9.782], [0.05, 9.358, 8.943], [5.277, 3.642, 9.564], [2.598, 1.797, 10.114], [8.594, 7.214, 17.048], [2.104, 7.627, 12.312], [6.69, 4.342, 6.853], [7.545, 0.778, 5.229], [4.416, 7.71, 5.958], [2.776, 3.269, 6.233], [7.334, 0.565, 11.388], [5.593, 3.934, 7.996], [2.401, 5.958, 5.675], [9.656, 5.201, 7.504], [9.346, 6.672, 6.894], [3.539, 0.17, 12.26], [8.824, 0.057, 5.957], [7.359, 7.457, 15.953], [0.751, 7.737, 11.391], [0.874, 8.252, 9.842], [1.202, 10.078, 6.05], [2.55, 5.073, 8.131], [4.798, 6.534, 8.275], [0.025, 6.301, 11.421], [3.858, 4.088, 10.201], [6.364, 1.635, 5.986], [9.101, 4.111, 11.149], [6.475, 1.238, 7.568], [7.825, 3.316, 10.61], [3.366, 1.736, 6.34], [7.773, 1.135, 8.552], [0.888, 9.844, 7.641], [3.503, 6.958, 11.736], [8.456, 7.984, 7.218], [6.737, 3.186, 5.741], [7.389, 6.159, 14.98], [7.494, 0.164, 9.814], [1.851, 8.677, 5.457], [4.147, 1.295, 16.527], [5.531, 2.196, 22.028], [3.664, 9.924, 18.786], [7.458, 0.244, 16.324], [5.357, 8.903, 18.299], [3.78, 1.047, 22.452], [3.993, 2.261, 18.292], [5.77, 4.913, 16.706], [3.778, 10.113, 20.925], [7.283, 10.112, 20.923], [10.838, 2.121, 18.498], [5.53, 3.449, 20.447], [3.538, 4.866, 15.331], [7.283, 8.739, 22.393], [10.781, 8.738, 22.405], [9.041, 8.701, 20.442], [3.877, 5.657, 12.546], [3.778, 6.3, 22.454], [2.18, 1.586, 16.885], [5.531, 0.724, 20.638], [10.778, 4.858, 20.929], [9.03, 5.976, 20.634], [7.281, 1.047, 22.452], [7.4, 8.939, 15.351], [9.207, 8.678, 18.334], [5.53, 7.446, 22.025], [5.458, 3.675, 18.252], [2.022, 8.7, 20.442], [9.033, 3.451, 20.445], [1.444, 4.222, 16.646], [2.009, 10.058, 14.231], [10.776, 7.374, 18.446], [2.029, 0.727, 20.636], [3.777, 4.86, 20.932], [5.529, 5.974, 20.639], [2.065, 3.222, 18.242], [7.321, 4.25, 18.864], [7.282, 3.488, 22.4], [7.308, 9.595, 18.652], [9.032, 0.727, 20.633], [5.915, 2.372, 16.577], [8.958, 4.337, 16.643], [2.029, 3.449, 20.449], [3.776, 8.739, 22.393], [7.28, 6.298, 22.452], [9.032, 2.194, 22.027], [7.28, 4.86, 20.929], [4.203, 6.318, 16.581], [5.531, 8.699, 20.442], [1.678, 9.434, 16.675], [10.924, 6.939, 14.99], [3.991, 4.017, 13.736], [2.149, 6.893, 16.852], [9.307, 9.868, 16.741], [10.709, 4.659, 18.787], [9.032, 7.446, 22.025], [3.626, 1.927, 14.593], [10.776, 3.486, 22.403], [10.894, 0.67, 17.076], [2.098, 8.403, 18.366], [2.027, 7.447, 22.026], [3.742, 4.73, 18.654], [10.777, 6.295, 22.454], [10.78, 10.108, 20.927], [10.78, 1.043, 22.454], [2.028, 5.975, 20.638], [1.987, 8.186, 15.065], [5.932, 3.795, 13.769], [6.0, 7.473, 16.918], [9.095, 3.266, 18.39], [3.78, 3.489, 22.404], [2.029, 2.193, 22.031], [2.444, 1.017, 13.41], [9.011, 3.487, 13.95], [8.702, 0.22, 12.221], [10.847, 9.908, 18.827], [0.515, 1.085, 12.534], [7.304, 4.004, 15.26], [8.446, 1.659, 17.474], [10.685, 5.844, 16.785], [9.377, 1.759, 13.894], [10.47, 1.46, 15.225], [5.421, 10.259, 16.735], [3.845, 7.635, 15.102], [3.948, 7.461, 18.354]]}, "run_times": ["melt and quench of 2 cells with the learned potential PET-MAD, 64 runs (157 atoms): 2,881 to 5,072 s each on 4 vCPUs (AMD EPYC, Intel Xeon).", "r²SCAN relaxation, 128 runs (157 atoms): 194 to 1,286 s each on 16 vCPUs (AMD EPYC, Intel Xeon).", "HSE06 single point, 4 runs (157 atoms): 409 to 692 s each on 16 vCPUs (AMD EPYC)."]}